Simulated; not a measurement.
{"formula": "Ge2SeS", "space_group": "Pmc2_1", "property": "Raman spectrum", "method": {"name": "harmonic modes at Γ, from force constants by displacements in r²SCAN+rVV10, and Born charges and Raman tensors by perturbation theory in r²SCAN, with Placzek's formula for a powder's areas at 532 nm and 300 K, off resonance", "program": "The DFT code, with our own scripts for the modes, their symmetries and their areas", "known_error": "In our tests on 40 insulators, half of 110 measured Raman lines were met within 1.4%, and nine in ten within 7%; the line of largest area was the one that is measured strongest in 8 of 10 crystals (whose spectra we took from memory), and no efficiency was set against a measured one."}, "notes": ["Strongest means of largest area. Widths aren't calculated, and a narrow line may stand taller.", "Only a few kinds of bond are examined in naming a mode's motion, so it may also stretch others.", "The remaining notes are on the crystal's structure and ground state.", "The gap in r²SCAN+rVV10 is typically 20 to 30% too narrow, by our tests."], "caution": "Some of these results are doubtful; see the notes after them.", "structure": {"cell": {"a": 3.703, "b": 4.499, "c": 10.748}, "sites": [["Ge", "2a", 0, 0.1086, 0], ["Ge", "2b", 0.5, 0.3558, 0.2485], ["Se", "2a", 0, 0.2617, 0.7685], ["S", "2b", 0.5, 0.2392, 0.4682]], "relaxed_in": "r²SCAN+rVV10", "starting_structure": "a calculated one from the Materials Project"}, "values": {"lines_allowed_by_symmetry": 21, "strongest_line_cm-1": 176, "strongest_line_percent_of_area": 26, "strongest_line_efficiency_1e-9_per_cm_per_sr": 16000, "total_efficiency_1e-9_per_cm_per_sr": 62000, "lines": [{"frequency_cm-1": 39, "symmetry": "A1", "area_percent_of_strongest": null, "kinetic_energy_and_motion": "Ge 59%, Se 29%"}, {"frequency_cm-1": 42, "symmetry": "A2", "area_percent_of_strongest": null, "kinetic_energy_and_motion": "Ge 59%, Se 31%"}, {"frequency_cm-1": 62, "symmetry": "B2", "area_percent_of_strongest": 3, "kinetic_energy_and_motion": "Ge 62%, Se 26%"}, {"frequency_cm-1": 85, "symmetry": "A2", "area_percent_of_strongest": "<1", "kinetic_energy_and_motion": "Ge 78%"}, {"frequency_cm-1": 87, "symmetry": "B1", "area_percent_of_strongest": 35, "kinetic_energy_and_motion": "Ge 80%"}, {"frequency_cm-1": 93, "symmetry": "A1", "area_percent_of_strongest": 63, "kinetic_energy_and_motion": "Ge 70%, Se 23%"}, {"frequency_cm-1": 97, "symmetry": "B2", "area_percent_of_strongest": 6, "kinetic_energy_and_motion": "Ge 59%, Se 29%"}, {"frequency_cm-1": 106, "symmetry": "A1", "area_percent_of_strongest": 10, "kinetic_energy_and_motion": "Ge 67%, S 16%, Se 16%"}, {"frequency_cm-1": 119, "symmetry": "B2", "area_percent_of_strongest": 2, "kinetic_energy_and_motion": "Ge 65%, Se 21%"}, {"frequency_cm-1": 176, "symmetry": "A1", "area_percent_of_strongest": 100, "kinetic_energy_and_motion": "Se 51%, Ge 48%; stretches Ge–Se"}, {"frequency_cm-1": 177, "symmetry": "B1", "area_percent_of_strongest": 23, "kinetic_energy_and_motion": "Se 51%, Ge 48%; stretches Ge–Se"}, {"frequency_cm-1": 177, "symmetry": "A2", "area_percent_of_strongest": 38, "kinetic_energy_and_motion": "Se 54%, Ge 46%; stretches Ge–Se"}, {"frequency_cm-1": 187, "symmetry": "B2", "area_percent_of_strongest": 11, "kinetic_energy_and_motion": "Ge 53%, Se 41%; stretches Ge–Se"}, {"frequency_cm-1": 215, "symmetry": "A1", "area_percent_of_strongest": 48, "kinetic_energy_and_motion": "Ge 51%, Se 49%; stretches Ge–Se"}, {"frequency_cm-1": 215, "symmetry": "B2", "area_percent_of_strongest": 5, "kinetic_energy_and_motion": "Ge 51%, Se 46%; stretches Ge–Se"}, {"frequency_cm-1": 222, "symmetry": "A2", "area_percent_of_strongest": 10, "kinetic_energy_and_motion": "S 82%, Ge 16%; stretches Ge–S"}, {"frequency_cm-1": 223, "symmetry": "B1", "area_percent_of_strongest": 1, "kinetic_energy_and_motion": "S 81%, Ge 16%; stretches Ge–S"}, {"frequency_cm-1": 257, "symmetry": "A1", "area_percent_of_strongest": 18, "kinetic_energy_and_motion": "S 74%, Ge 26%; stretches Ge–S"}, {"frequency_cm-1": 268, "symmetry": "B2", "area_percent_of_strongest": 4, "kinetic_energy_and_motion": "S 69%, Ge 28%; stretches Ge–S"}, {"frequency_cm-1": 288, "symmetry": "A1", "area_percent_of_strongest": 3, "kinetic_energy_and_motion": "S 77%, Ge 23%; stretches Ge–S"}, {"frequency_cm-1": 312, "symmetry": "B2", "area_percent_of_strongest": "<1", "kinetic_energy_and_motion": "S 71%, Ge 26%; stretches Ge–S"}], "optical_modes_by_where_symmetry_allows_them": {"Raman": "4A2", "Raman and infrared": "7A1 + 3B1 + 7B2"}, "mean_electronic_permittivity": 11.83}, "ground_state": {"method": "r²SCAN+rVV10", "program": "dft", "energy_above_hull_meV_per_atom": 31, "magnetic_order": "none"}, "notes_on_the_results": {"notes": ["Its lines under 50 cm⁻¹ aren't counted among the strongest, in the shares or in the efficiencies. They lie close to the laser's own line, and their areas go nearly as the inverse square of an unsure frequency. As calculated, and in percent of the strongest line above 50 cm⁻¹, those areas are 51 at 39 and 12 at 42 cm⁻¹.", "A spectrum might not resolve the strongest and the lines at 176.9 and 177.1 cm⁻¹. As one line, they would have an efficiency of 25889 × 10⁻⁹ per cm and steradian, but only vibrations that symmetry makes equal count as one line here.", "In the vibration at 176 cm⁻¹, with the largest move of an atom taken as 0.1 Å, the first-order changes of length include +0.01 to +0.02 Å for Ge–S (2.42 to 2.45 Å long, and changing most at 2.42) and 0.00 to +0.18 Å for Ge–Se (2.54 to 2.58 Å long, and changing most at 2.58).", "For the three strongest lines above 50 cm⁻¹, the sites with at least 15% of the kinetic energy are: Se (51%) and Ge1 (48%) in the A1 line at 176 cm⁻¹; Ge1 (38%), Ge2 (32%) and Se (23%) in the A1 line at 93 cm⁻¹; Ge2 (51%) and Se (49%) in the A1 line at 215 cm⁻¹. An element's sites are numbered in the structure's order.", "With a least direct gap of only 1.24 eV in r²SCAN+rVV10, the Raman strengths are rough, and in our test a gap of 1.2 eV gave ZnO the wrong strongest line. They grow fast as a gap narrows, so any error in the gap shows in them, and a laser of 2.33 eV that is near the real gap, or above it, gives other strengths, by resonance.", "Polar modes are given at their transverse frequencies, with only the Raman area that is scattered within about 15 cm⁻¹ of those. Their longitudinal and oblique waves scatter at other frequencies, up to 323 cm⁻¹, and are left out of the lines, the total and the shares.", "A separate calculation of its harmonic spectrum, by frozen waves, found no imaginary mode at its own wavevectors."]}, "run_times": {"this_property": ["r²SCAN+rVV10 finite-difference Γ-point phonons with their ground state (8 atoms, 120 k-points): 42 s on 16 vCPUs (AMD EPYC).", "r²SCAN DFPT permittivity and Born charges with their ground state (8 atoms, 120 k-points, 360-point k-mesh for the density and further k-points of its own for the field's response): 6.0 min on 4 vCPUs (Intel Xeon Platinum 8488C).", "r²SCAN DFPT Raman tensors and χ⁽²⁾ with their ground state (8 atoms, 90 k-points, 840-point k-mesh for the density and further k-points of its own for the field's response): 6.6 min on 16 vCPUs (AMD EPYC).", "Together these used 2.4 vCPU-hours."]}}